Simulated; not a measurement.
{"formula": "In6ReO12", "space_group": "R-3", "property": "electric field gradients and quadrupole couplings", "method": {"name": "r²SCAN", "program": "dft", "known_error": "In our tests on 74 crystals, none a known magnet or with a U, 83 quadrupole couplings lay typically 10% from the measured ones, but small ones can be far off, and in four salts with nearly degenerate d orbitals Fe's Mössbauer splittings were mostly 1.6 to 3 times too large."}, "notes": ["The gradients are for atoms at rest. Vzz is the tensor's principal value of largest size. A coupling is the size of eQVzz/h, for the isotope's tabulated quadrupole moment Q (Stone, IAEA, INDC(NDS)-0833, 2021). A site's number counts its element's sites in the structure's order. The gradients are calculated with harder PAW data than usual, which can change the gradients at elements other than Re by about a tenth.", "Spin–orbit coupling is left out, which can move the gradients at and beside In and Re. In our tests it moved some heavy elements' by next to nothing, and Bi's in Bi₂Se₃ by over half.", "The gradients are those of the magnetic state, whose order, uneven filling of the orbitals or slight distortion can give a site a gradient or an asymmetry that the structure's symmetry forbids. Where it makes a site's atoms differ, the largest is given. An NQR line leaves out the hyperfine field of that order, which would split it.", "The remaining notes are on the crystal's structure and ground state.", "The magnetic orders were compared without spin–orbit coupling, which is strong on Re, and can change which is lowest.", "r²SCAN can choose the wrong magnetic order, or give one to a crystal that really has none."], "caution": "The crystal's structure or ground state is in some doubt; see the notes after the results.", "values": {"sites": {"In": {"Vzz_1e21_V_per_m2": -15.4, "asymmetry": 0.55, "isotope": "115In", "quadrupole_coupling_size_MHz": 288, "highest_NQR_line_MHz": 46.8}, "Re": {"Vzz_1e21_V_per_m2": -23.5, "asymmetry": 0.0, "Vzz_axis": "along c", "isotope": "187Re", "quadrupole_coupling_size_MHz": 1102, "highest_NQR_line_MHz": 331}, "O1": {"Vzz_1e21_V_per_m2": 3.2, "asymmetry": 0.79, "isotope": "17O", "quadrupole_coupling_size_MHz": 1.98, "highest_NQR_line_MHz": 0.543}, "O2": {"Vzz_1e21_V_per_m2": -2.63, "asymmetry": 0.72, "isotope": "17O", "quadrupole_coupling_size_MHz": 1.63, "highest_NQR_line_MHz": 0.451}}}, "structure": {"cell": {"a": 9.528, "c": 8.928}, "sites": [["In", "18f", 0.0329, 0.2482, 0.645], ["Re", "3a", 0, 0, 0], ["O", "18f", 0.0155, 0.177, 0.8838], ["O", "18f", 0.0198, 0.2185, 0.3943]], "relaxed_in": "r²SCAN", "starting_structure": "a calculated one from the Materials Project"}, "ground_state": {"method": "r²SCAN", "program": "dft", "energy_above_hull_meV_per_atom": 43, "magnetic_order": "antiferromagnetic"}, "notes_on_the_results": {"notes": ["By Löwdin's projections, Re's d orbitals hold 4.57 electrons, and dxy + dx²−y² − (dxz + dyz)/2 − dz² is −0.43, with z along the axis of Vzz. These counts move charge from anions to cations, so they compare only between sites with like neighbours, and to about 0.03 electron. A positive imbalance makes Vzz more positive, but uneven p orbitals, which aren't counted, often outweigh it.", "The remaining notes are on the crystal's structure and ground state.", "Without a U, the gap in r²SCAN of a compound with moments on an open d shell can be several times too narrow."]}, "run_times": {"this_property": ["r²SCAN single point with electric field gradients (38 atoms, 80 k-points, spin-polarised, 800 eV cutoff): 71 s on 16 vCPUs (AMD EPYC).", "r²SCAN single point (38 atoms, 80 k-points, spin-polarised): 43 s on 16 vCPUs (AMD EPYC).", "Together these used 30 vCPU-minutes."]}}